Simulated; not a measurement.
{"formula": "CsAlSiO4", "space_group": "Pna2_1", "property": "effective masses", "method": {"name": "r²SCAN without spin–orbit coupling or phonons, as the bare bands' conductivity masses, averaged over each edge's carriers at 300 K", "program": "The DFT code and BoltzTraP2 26.3.1", "known_error": "We have no test on bands as narrow as its holes', whose masses depend strongly on the functional, and whose real carriers often hop as small polarons, while in our tests the electrons' masses of 12 semiconductors were 8% off HSE06's."}, "notes": ["A carrier's mass is the harmonic mean over directions.", "The distance to the next band is the least at one k-point, among the states within 0.1 eV of the edge.", "The remaining notes are on the crystal's structure and ground state.", "The gap in r²SCAN is typically 20 to 30% too narrow, by our tests."], "structure": {"cell": {"a": 8.936, "b": 9.446, "c": 5.436}, "sites": [["Cs", "4a", -0.0007, 0.2017, 0], ["Al", "4a", 0.1834, 0.4158, 0.4912], ["Si", "4a", 0.1899, 0.5846, 0.991], ["O", "4a", 0.0098, 0.5883, 0.9908], ["O", "4a", 0.2476, 0.2438, 0.4552], ["O", "4a", 0.2517, 0.487, 0.766], ["O", "4a", 0.2519, 0.5192, 0.2484]], "relaxed_in": "r²SCAN", "starting_structure": "a calculated one from the Materials Project"}, "values": {"electron_mass_mₑ": 0.44, "electron_masses_by_direction_mₑ": {"along b": 0.43, "along c": 0.44, "along a": 0.46}, "electron_density_of_states_mass_mₑ": 0.44, "effective_density_of_conduction_states_at_300_K_per_cm3": 7.2e+18, "conduction_bottom_at": "Γ", "distance_to_the_next_conduction_band_eV": 1.18, "hole_mass_mₑ": 3.3, "hole_masses_by_direction_mₑ": {"along b": 2.9, "along c": 3.3, "along a": 3.9}, "hole_density_of_states_mass_mₑ": 5.6, "effective_density_of_valence_states_at_300_K_per_cm3": 3.3e+20, "valence_top_at": "Γ", "distance_to_the_next_valence_band_eV": 0.0}, "ground_state": {"method": "r²SCAN", "program": "dft", "energy_above_hull_meV_per_atom": 0, "magnetic_order": "none"}, "run_times": {"this_property": ["r²SCAN single point with band energies, 5 runs (28 atoms, 24 k-points): from 15 s (bands at 35 k-points) to 61 s (bands at 320 k-points) on 16 vCPUs (AMD EPYC), summing to 3.4 min.", "BoltzTraP2, band interpolation and Boltzmann transport (28 atoms, 9 bands, 395 irreducible k-points): 6 s on 4 vCPUs (AMD EPYC).", "Together these used 54 vCPU-minutes."]}}